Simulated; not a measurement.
{"formula": "NbZn3", "space_group": "Pm-3m", "property": "electric field gradients and quadrupole couplings", "method": {"name": "r²SCAN", "program": "dft", "known_error": "In our tests on 74 crystals, 83 quadrupole couplings of various elements lay typically 10% from the measured ones, and within 25% four times in five, though small ones can be far off."}, "notes": ["The gradients are for atoms at rest. Vzz is the tensor's principal value of largest size. A coupling is the size of eQVzz/h, for the isotope's tabulated quadrupole moment Q (Stone, IAEA, INDC(NDS)-0833, 2021)."], "values": {"sites": {"Nb": {"Vzz_1e21_V_per_m2": 0.0}, "Zn": {"Vzz_1e21_V_per_m2": 6.82, "asymmetry": 0.0, "Vzz_axis": "along ⟨100⟩", "isotope": "67Zn", "quadrupole_coupling_size_MHz": 20.1, "highest_NQR_line_MHz": 6.04}}}, "structure": {"cell": {"a": 3.901}, "sites": [["Nb", "1a", 0, 0, 0], ["Zn", "3c", 0, 0.5, 0.5]], "relaxed_in": "r²SCAN", "starting_structure": "a measured one from the Crystallography Open Database"}, "ground_state": {"method": "r²SCAN", "program": "dft", "energy_above_hull_meV_per_atom": 0, "magnetic_order": "none"}, "run_times": {"this_property": ["r²SCAN single point with electric field gradients, 2 runs (4 atoms): 4 s (6,912 k-points) and 8 s (16,000 k-points) on 4 vCPUs (AMD EPYC)."]}}